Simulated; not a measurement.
{"material": "amorphous SiO₂/largely crystalline HfO₂ with an oxide layer of 75% Lu and 25% Rb", "family": "dipole layers between amorphous silica and largely crystalline hafnia", "design": {"dopant": "Rb", "codopant": "Lu", "share": 75}, "added_cations_1e14_per_cm2": {"Lu": 5.44, "Rb": 1.81}, "method": "Learned potentials made this structure. NEP89 quenched the two films, and PET-MAD relaxed them, and then, with every mass set to 25 u, melted the middle of the stack at 5000 K, held it at 3200 K for 4.5 ps, cooled it to 1400 K in 9 ps and then to 100 K, and relaxed it. r²SCAN at 500 eV (PAW, Γ point, dipole correction) then relaxed it for up to 12 steps, towards 0.12 eV/Å. Atoms tagged 0 stayed where the potentials put them, and those tagged 2 moved as one body. The undoped stacks' and crystalline oxides' values were calculated beforehand in the DFT code, with the same PAW files. A threshold shift is the vacuum step of a blank, which is the same stack with a layer of HfO₂, less this stack's.", "check_against_measurements": "This method missed its check: for six elements, differences between mean shifts were 0.32 V off, where 0.25 was allowed and predicting no change gives 0.44. That supports a large change's direction, and not its size. The other quantities are unchecked. No measured shift was compared for Lu. No measured shift was compared for Rb.", "limits": "There is no silicon channel, gate metal or fixed charge, and the layer was put at the interface by hand. The potentials have no explicit long-range electrostatics. PET-MAD's energies favour large dipoles more than r²SCAN's do, so it probably exaggerates differences between layers. The slab's free faces can set its gap. The melt's height is fixed by an assumed volume for each oxide, which the added thickness mostly repeats.", "note": "This is one small glass. Its step scatters from glass to glass by 0.6 to 1.2 V, depending on the layer, so only the mean of many is a prediction. A state's shares are as the DFT code divides it among the atoms, and another division would give other shares.", "zero_of_the_shifts": "The blank only adds HfO₂ to HfO₂, which should shift nothing, yet its vacuum step lies 0.26 ± 0.05 V from that of the stack with no layer, for an unknown cause. So the zero of these shifts is unsure by about that much, and those from the blank were mostly more negative than the measured ones.", "threshold_shift_of_all_cells_V": {"mean": -0.663, "standard_error": 0.092, "cells": 127, "mean_from_the_stack_with_no_layer": -0.401}, "r2SCAN": {"vacuum_step_hafnia_less_silica_eV": -0.289, "slab_gap_eV": 3.966, "highest_filled_state_shares": {"O": 0.95, "Si": 0.0, "Hf": 0.04, "Rb": 0.0, "Lu": 0.01}, "lowest_empty_state_shares": {"O": 0.61, "Si": 0.06, "Hf": 0.13, "Rb": 0.07, "Lu": 0.13}, "threshold_shift_V": -0.71, "largest_force_left_eV_per_angstrom": 0.183, "dopants": {"Lu": {"effective_coordination_number": 5.3, "oxygen_bond_angstrom": 2.2, "share_of_its_oxygens_on_Si": 0.12, "share_of_its_oxygens_on_Hf": 0.83}, "Rb": {"effective_coordination_number": 4.5, "oxygen_bond_angstrom": 2.847, "share_of_its_oxygens_on_Si": 0.78, "share_of_its_oxygens_on_Hf": 0.33}}, "Si_O_Si_bridges": 46, "oxygens_on_one_Si": 4, "O_O_bonds": 0}, "structure_from_the_learned_potentials": {"cell_angstrom": [10.5, 10.5, 29.0], "elements": "O O Si Si Si Si O Si O O O Si O O O O O O O O Si Si Si Si O O O O O O O Si O O O O O O Si O Si O O O Si Si Si Si O O Si Si Si O O O Si O O O O O O Si Si Si O O O O O O Hf O O O Hf O Hf O O Hf Hf O Hf O O O O Hf O Hf Hf O O O O O O O O O O O O O O O O Hf O O Hf Hf O Hf O O O O Hf Hf Hf O Hf Hf Hf Hf O O O O O O Hf O O O O Hf Hf O O Hf O O O Rb Lu Lu O Lu O O O Lu O Lu O O Lu Rb", "tags": "010000111110011101010010010000100010011011011011111011111011000100110000112111222221222122211122112221212111111212222112121212211211222112112121111111111111111111", "positions_angstrom": [[1.488, 1.186, 6.867], [3.703, 1.608, 9.621], [5.208, 3.607, 6.211], [2.001, 6.512, 8.432], [0.108, 1.765, 7.562], [2.524, 10.424, 6.641], [9.87, 3.146, 11.314], [7.087, 0.35, 12.276], [4.196, 3.266, 11.705], [3.069, 0.832, 12.027], [7.913, 1.24, 13.328], [10.142, 4.735, 7.861], [2.964, 9.984, 8.16], [9.874, 9.246, 9.978], [4.464, 9.731, 10.361], [7.646, 6.918, 13.23], [0.076, 7.246, 5.068], [0.264, 0.547, 11.581], [6.92, 10.474, 6.08], [5.542, 0.723, 12.171], [5.449, 0.636, 6.414], [6.545, 5.991, 6.353], [5.275, 4.358, 11.194], [3.738, 6.014, 6.076], [5.057, 3.62, 7.828], [6.38, 3.784, 10.095], [7.717, 6.801, 5.597], [5.443, 2.107, 5.734], [2.614, 6.814, 5.244], [1.752, 9.341, 5.709], [2.244, 7.06, 9.889], [5.653, 4.68, 8.891], [9.348, 0.839, 7.052], [1.266, 7.563, 7.436], [7.697, 8.112, 10.742], [9.539, 5.99, 7.041], [3.376, 6.123, 7.661], [3.886, 9.132, 13.041], [9.637, 4.695, 10.768], [9.103, 8.836, 6.182], [4.262, 10.212, 11.942], [0.155, 1.674, 9.178], [10.342, 3.314, 7.081], [9.436, 8.955, 12.588], [7.536, 5.315, 12.898], [9.23, 7.217, 5.997], [3.241, 2.132, 11.069], [7.944, 8.213, 12.351], [4.638, 5.343, 10.03], [9.256, 4.536, 9.202], [0.34, 1.969, 10.751], [4.172, 0.146, 9.039], [1.652, 6.775, 11.381], [8.318, 5.18, 11.517], [0.276, 5.797, 11.167], [1.243, 8.391, 11.732], [0.067, 9.421, 11.427], [7.96, 9.428, 8.277], [1.752, 2.727, 11.002], [7.759, 0.178, 10.774], [6.523, 4.466, 5.785], [3.907, 4.44, 5.648], [3.986, 0.092, 5.894], [8.254, 9.395, 9.854], [1.427, 7.761, 5.819], [8.323, 10.082, 6.85], [7.032, 9.367, 13.015], [2.587, 6.108, 12.422], [5.176, 6.732, 5.886], [1.083, 5.178, 8.472], [6.45, 5.825, 8.004], [5.37, 0.556, 8.033], [5.829, 4.513, 18.653], [4.163, 5.789, 18.195], [7.528, 4.338, 22.11], [2.269, 2.992, 19.866], [7.532, 1.907, 19.751], [7.436, 3.276, 18.125], [7.529, 8.119, 23.489], [0.534, 6.872, 21.908], [4.029, 4.344, 22.12], [5.779, 5.455, 22.393], [4.027, 8.122, 23.495], [9.279, 0.529, 20.219], [5.779, 0.21, 22.402], [0.529, 4.343, 22.119], [9.278, 1.573, 23.882], [0.415, 3.277, 17.981], [2.278, 1.578, 23.889], [4.028, 2.874, 23.513], [5.779, 1.575, 23.879], [2.364, 9.726, 18.653], [7.52, 7.157, 19.773], [9.59, 8.941, 16.093], [2.279, 9.27, 23.926], [2.279, 4.022, 23.932], [4.221, 3.235, 18.143], [9.258, 3.022, 19.992], [9.275, 4.018, 23.931], [0.532, 9.597, 22.109], [4.021, 1.625, 21.926], [9.242, 8.213, 19.975], [2.277, 6.828, 23.873], [7.342, 8.528, 18.221], [7.527, 1.62, 21.924], [7.416, 5.813, 18.271], [4.074, 0.674, 18.157], [5.75, 5.714, 20.285], [7.333, 0.564, 18.263], [0.706, 7.893, 16.499], [5.701, 0.487, 20.286], [4.017, 6.873, 21.909], [0.473, 1.963, 19.806], [0.531, 8.12, 23.494], [5.781, 9.266, 23.921], [2.279, 0.216, 22.407], [7.529, 9.593, 22.103], [0.59, 8.649, 18.402], [4.08, 8.606, 18.295], [4.027, 9.597, 22.11], [5.785, 9.686, 18.728], [0.528, 2.873, 23.514], [4.03, 1.943, 19.841], [9.28, 6.823, 23.861], [4.141, 1.976, 16.421], [9.279, 5.454, 22.393], [2.278, 5.46, 22.398], [4.021, 7.088, 19.768], [5.759, 8.24, 20.16], [5.782, 4.02, 23.932], [5.79, 3.037, 20.106], [2.364, 0.496, 20.26], [5.777, 6.826, 23.86], [0.53, 1.625, 21.927], [7.529, 2.871, 23.51], [9.386, 5.735, 20.205], [0.663, 0.666, 18.239], [9.277, 9.263, 23.919], [8.079, 4.464, 14.114], [2.513, 9.674, 14.572], [9.28, 0.21, 22.402], [3.872, 0.41, 15.26], [7.527, 6.867, 21.906], [0.522, 7.118, 19.808], [2.048, 9.478, 16.592], [5.957, 4.993, 12.524], [1.731, 7.774, 14.816], [4.374, 6.589, 14.354], [2.322, 4.477, 18.302], [9.195, 4.518, 18.476], [2.209, 5.723, 20.144], [9.4, 10.36, 14.523], [5.66, 2.824, 15.604], [2.313, 8.238, 20.068], [0.912, 0.363, 14.48], [0.723, 1.742, 16.451], [2.444, 2.951, 16.102], [7.57, 2.651, 14.962], [9.228, 1.594, 15.74], [0.596, 6.166, 17.794], [9.132, 9.743, 18.457], [1.341, 4.129, 13.616]]}, "structure_after_r2SCAN": {"cell_angstrom": [10.5, 10.5, 29.0], "elements": "O O Si Si Si Si O Si O O O Si O O O O O O O O Si Si Si Si O O O O O O O Si O O O O O O Si O Si O O O Si Si Si Si O O Si Si Si O O O Si O O O O O O Si Si Si O O O O O O Hf O O O Hf O Hf O O Hf Hf O Hf O O O O Hf O Hf Hf O O O O O O O O O O O O O O O O Hf O O Hf Hf O Hf O O O O Hf Hf Hf O Hf Hf Hf Hf O O O O O O Hf O O O O Hf Hf O O Hf O O O Rb Lu Lu O Lu O O O Lu O Lu O O Lu Rb", "tags": "010000111110011101010010010000100010011011011011111011111011000100110000112111222221222122211122112221212111111212222112121212211211222112112121111111111111111111", "positions_angstrom": [[1.488, 1.186, 6.867], [3.688, 1.58, 9.652], [5.208, 3.607, 6.211], [2.001, 6.512, 8.432], [0.108, 1.765, 7.562], [2.524, 10.424, 6.641], [9.901, 3.191, 11.276], [7.203, 0.591, 12.214], [4.235, 3.239, 11.709], [3.153, 0.735, 12.036], [7.968, 1.573, 13.206], [10.142, 4.735, 7.861], [2.964, 9.984, 8.16], [9.881, 9.188, 9.916], [4.528, 9.687, 10.295], [7.529, 7.045, 13.188], [0.076, 7.246, 5.068], [0.217, 0.523, 11.513], [6.92, 10.474, 6.08], [5.637, 0.782, 11.988], [5.449, 0.636, 6.414], [6.545, 5.991, 6.353], [5.307, 4.342, 11.203], [3.738, 6.014, 6.076], [5.057, 3.62, 7.828], [6.41, 3.789, 10.082], [7.717, 6.801, 5.597], [5.443, 2.107, 5.734], [2.614, 6.814, 5.244], [1.752, 9.341, 5.709], [2.297, 7.063, 9.868], [5.653, 4.68, 8.891], [9.348, 0.839, 7.052], [1.266, 7.563, 7.436], [7.608, 8.264, 10.766], [9.539, 5.99, 7.041], [3.376, 6.123, 7.661], [4.139, 9.127, 12.992], [9.65, 4.746, 10.762], [9.103, 8.836, 6.182], [4.43, 10.185, 11.864], [0.192, 1.703, 9.171], [10.342, 3.314, 7.081], [9.522, 8.862, 12.511], [7.542, 5.415, 12.925], [9.23, 7.217, 5.997], [3.27, 2.091, 11.123], [7.944, 8.34, 12.362], [4.645, 5.32, 10.039], [9.245, 4.582, 9.2], [0.347, 1.979, 10.752], [4.172, 0.146, 9.039], [1.695, 6.808, 11.356], [8.377, 5.257, 11.568], [0.304, 5.851, 11.113], [1.341, 8.448, 11.645], [0.094, 9.387, 11.348], [7.96, 9.428, 8.277], [1.774, 2.664, 11.089], [7.9, 0.314, 10.721], [6.523, 4.466, 5.785], [3.907, 4.44, 5.648], [3.986, 0.092, 5.894], [8.268, 9.464, 9.849], [1.427, 7.761, 5.819], [8.323, 10.082, 6.85], [7.267, 9.64, 13.054], [2.602, 6.126, 12.408], [5.176, 6.732, 5.886], [1.083, 5.178, 8.472], [6.45, 5.825, 8.004], [5.37, 0.556, 8.033], [5.892, 4.929, 18.223], [4.243, 6.159, 17.766], [7.599, 4.74, 21.71], [2.329, 3.366, 19.467], [7.604, 2.263, 19.355], [7.533, 3.683, 17.458], [7.6, 8.521, 23.088], [0.605, 7.275, 21.507], [4.1, 4.746, 21.719], [5.85, 5.857, 21.993], [4.098, 8.524, 23.094], [9.297, 0.94, 19.81], [5.85, 0.613, 22.001], [0.6, 4.745, 21.719], [9.35, 1.976, 23.481], [0.479, 3.592, 17.572], [2.349, 1.98, 23.489], [4.1, 3.276, 23.112], [5.85, 1.978, 23.479], [2.427, 10.101, 18.317], [7.58, 7.566, 19.38], [9.63, 9.224, 15.76], [2.35, 9.673, 23.525], [2.35, 4.425, 23.532], [4.297, 3.605, 17.749], [9.264, 3.443, 19.54], [9.346, 4.421, 23.53], [0.603, 9.999, 21.709], [4.092, 2.027, 21.526], [9.299, 8.612, 19.56], [2.348, 7.23, 23.472], [7.386, 8.925, 17.818], [7.598, 2.023, 21.524], [7.493, 6.202, 17.893], [4.122, 1.042, 17.784], [5.801, 6.107, 19.868], [7.351, 0.987, 17.81], [0.761, 8.237, 16.162], [5.788, 0.887, 19.88], [4.088, 7.275, 21.508], [0.501, 2.381, 19.424], [0.602, 8.523, 23.094], [5.852, 9.668, 23.52], [2.35, 0.618, 22.006], [7.6, 9.995, 21.702], [0.678, 8.984, 18.038], [4.123, 8.966, 17.888], [4.098, 10.0, 21.709], [5.823, 10.065, 18.328], [0.6, 3.276, 23.113], [4.105, 2.329, 19.451], [9.351, 7.226, 23.461], [4.197, 2.327, 16.044], [9.35, 5.856, 21.993], [2.349, 5.863, 21.998], [4.078, 7.462, 19.368], [5.81, 8.641, 19.761], [5.853, 4.422, 23.531], [5.927, 3.441, 19.634], [2.49, 0.882, 19.888], [5.848, 7.228, 23.459], [0.602, 2.027, 21.526], [7.6, 3.274, 23.109], [9.467, 6.126, 19.807], [0.725, 0.99, 17.987], [9.348, 9.666, 23.519], [8.148, 4.678, 14.191], [2.607, 10.004, 14.247], [9.351, 0.612, 22.002], [3.96, 0.723, 14.937], [7.598, 7.269, 21.505], [0.588, 7.485, 19.439], [2.001, 9.986, 16.237], [6.0, 5.006, 12.509], [1.895, 8.094, 14.581], [4.406, 6.706, 14.334], [2.376, 4.805, 17.887], [9.311, 4.952, 18.033], [2.287, 6.108, 19.722], [9.444, 10.675, 14.206], [5.66, 3.173, 15.178], [2.388, 8.623, 19.716], [0.98, 0.694, 14.121], [0.9, 1.876, 16.119], [2.499, 3.29, 15.759], [7.674, 2.991, 15.376], [9.369, 1.691, 15.638], [0.618, 6.483, 17.403], [9.194, 10.126, 18.021], [1.142, 4.314, 13.576]]}, "run_times": ["melt and quench of 2 cells with the learned potential PET-MAD, 64 runs (162 atoms): 2,003 to 5,338 s each on 4 vCPUs (AMD EPYC, Intel Xeon).", "r²SCAN relaxation, 128 runs (162 atoms): 145 to 901 s each on 16 vCPUs (AMD EPYC, Intel Xeon).", "HSE06 single point, 4 runs (162 atoms): 586 to 920 s each on 16 vCPUs (AMD EPYC, Intel Xeon)."]}